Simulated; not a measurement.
{"formula": "Ga3Pu(BO3)4", "space_group": "C2", "property": "magnetic ordering temperature, exchange couplings and magnons", "method": {"name": "r²SCAN+U (U = 1 eV on Pu) fit to collinear orders' energies, with a classical Monte Carlo", "program": "The DFT code and UppASD 6.0.2", "known_error": "Our tests had too few crystals with such spins to give its error."}, "notes": ["These values belong to the calculated collinear order, which may well not be the real one, and another order would have others.", "The couplings are from the energies of collinear orders, with the relaxed crystal held. 10 runs were made, in cells of up to 40 atoms. The k-meshes have 24 points.", "The Curie–Weiss temperature is much rougher than an ordering temperature, and can have the wrong sign where couplings compete.", "With the same couplings, quantum spins S would have mean-field and Curie–Weiss temperatures (S + 1)/S times as large as these classical ones.", "With a U the couplings and magnons may still be too strong. Classical spins order too low, which can hide that in the temperature.", "The remaining notes are on the crystal's structure and ground state.", "An order of f orbitals can distort a crystal far more here than it really does.", "With spin–orbit coupling a gap in r²SCAN+U is usually too narrow, so it needn't be nearer the real one than the gap without.", "r²SCAN+U can choose the wrong magnetic order, or give one to a crystal that really has none."], "caution": "The crystal's structure or ground state is in some doubt; see the notes after the results.", "structure": {"cell": {"a": 7.36, "b": 9.578, "c": 6.02, "beta": 112.5}, "sites": [["Ga", "2a", 0, 0, 0], ["Ga", "4c", 0.2259, 0.3257, 0.5588], ["Pu", "2a", 0, 0.5384, 0], ["B", "2b", 0, 0.0516, 0.5], ["B", "2b", 0, 0.6064, 0.5], ["B", "4c", 0.224, 0.2713, 0.0578], ["O", "2b", 0, 0.1961, 0.5], ["O", "2b", 0, 0.4615, 0.5], ["O", "4c", 0.0721, 0.9786, 0.3527], ["O", "4c", 0.0903, 0.673, 0.3685], ["O", "4c", 0.1748, 0.3429, 0.2231], ["O", "4c", 0.2051, 0.1307, 0.0236], ["O", "4c", 0.2103, 0.8504, 0.0892]], "relaxed_in": "r²SCAN+U (U = 1 eV on Pu)", "starting_structure": "a calculated one from the Alexandria database"}, "values": {"curie_temperature_K": null}, "ground_state": {"method": "r²SCAN+U", "program": "dft", "energy_above_hull_meV_per_atom": 7, "magnetic_order": "ferromagnetic", "kind_of_order_is_decided_in_this_method": false}, "notes_on_the_results": {"notes": ["Because of the f moments of Pu, none of the figures below is given as a value.", "They are fitted to E = −Σ J e·e over pairs of unit vectors, so a positive J favours parallel spins. There are 5 couplings, out to 7.5 Å, which take in those of longer bonds. They have as many terms as there are energies, so nothing tests the fit. The spins are Pu 5.0 μB, by the orders' net moments. Spin–orbit coupling is left out, and the functional describes the f moments of Pu badly, so what follows may be far from the truth.", "The chief couplings in meV, each with the first atom's number of such neighbours: Pu–Pu +0.10 (2 at 6.02 Å), +0.11 (4 at 6.04 Å), 0.00 (2 at 7.36 Å), +0.01 (4 at 7.47 Å), 0.00 (2 at 7.52 Å).", "All of one atom's couplings add up to: Pu +0.68 meV.", "In the model this order is stable against every small turn, so no spiral, canting or other order lies lower.", "In a classical Monte Carlo (UppASD) it orders at 2.0 K, against 2.6 K in mean field. The Curie–Weiss temperature is +2.6 K for these classical spins.", "Magnons, by UppASD's linear spin-wave theory without anisotropy: their band is 0.51 meV wide, and the stiffness D of ħω = Dq² is 1.6 meV Å², the geometric mean of three principal values that run from 1.1 to 2.2. That is an exchange stiffness A of 0.02 pJ/m.", "The remaining notes are on the crystal's structure and ground state.", "The crystal's relaxation began in space group R32 with 20 atoms in the primitive cell, and didn't keep that symmetry.", "The ground state's moments on plutonium are the spins alone, without the orbital moments that spin–orbit coupling brings. The real moments on plutonium, and their order, may be quite different, or they may vanish.", "The magnetic order is undecided, since the lowest states are too close to rank with confidence."]}, "run_times": {"this_property": ["r²SCAN+U single point, 10 runs (40 atoms, 24 k-points, spin-polarised): 25 s to 2.2 min each on 16 vCPUs, summing to 10 min.", "UppASD, classical Heisenberg Monte Carlo temperature scan with the model's ground state and spin waves (1 spin and 7 couplings per cell, supercells of some thousands of spins): 26 s on 16 vCPUs (AMD EPYC).", "Together these used 2.9 vCPU-hours."]}}